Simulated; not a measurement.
{"title": "PF₃ breaking its P–F bond, on bare β-Ga₂O₃(010)", "sort": "an etchant's dissociation", "process": "chemical etching, by neutral molecules or atoms in a vacuum, with no ions, light or solvent", "equation": "the surface + PF₃(g) → F (on 2 Ga) + PF₂ (on 1 Ga and 1 O), with the surface's Ga88–O110 parted", "notation": "A star marks an atom that is bound to the rest of the solid, a dot a dangling bond, and (g) one molecule or atom in the gas.", "surface": "bare β-Ga₂O₃(010).", "molecules": ["PF₃, phosphorus trifluoride"], "series": [{"series": "A molecule breaks one of its bonds on a bare surface (the surface: bare β-Ga₂O₃(010))", "what_changes": "the etchant", "here": "PF₃"}, {"series": "A molecule breaks one of its bonds on a bare surface (the etchant: PF₃)", "what_changes": "the surface and its site", "here": "bare β-Ga₂O₃(010)"}], "method": {"slab": "The slab was cut from the bulk crystal, with 6 planes, of which the lowest 2 are held. Its back is bare and relaxed. For this record DFT relaxed all but the 40 held atoms of the slab's 120 (Ga₄₈O₇₂), in a periodic cell of 11.59 by 12.21 Å at 104° (1.37 nm²) that is 25 Å high. The cell's sides and the held atoms' places were set beforehand, with our DFT code, another plane-wave PAW code.", "dft": "Plane-wave PAW DFT in VASP 6.6.1, with a cutoff of 500 eV, the Γ point alone, Gaussian smearing of 0.01 eV and a dipole correction. Each gas is one molecule in a box, at the same cutoff. The PAW datasets are VASP's F_GW_new, Ga_d, O_GW_new and P_h, whose projectors are applied in real space on slabs. Structures were converged on r²SCAN+rVV10's own forces, to 0.03 eV/Å unless a doubt says otherwise, by our optimiser, in which a learned potential only chooses the next point. Each energy is then a single point from a fresh start, with its total moment held at a whole number. Where a closed shell on a slab had orbitals that polarise easily, or a narrow gap, a start with opposed moments was tried too, and a triplet if that won, if the gap was narrow or, in r²SCAN+rVV10, if one atom had filled and empty levels close together. A molecule with a small gap was tried at other total moments. Other methods began from r²SCAN+rVV10's moments, and on a slab kept an open shell's total. The lowest state is given, and that search can miss a lower one. The values in HSE06-D3(BJ), rev-vdW-DF2 and RPBE are such single points on r²SCAN+rVV10's structures, and not those methods' own minima or saddles. RPBE has no dispersion term, so can put a state that dispersion binds, as it does a large adsorbed molecule, far too high. Short launches in RPBE start each run, seed its spins, and print the charges of r²SCAN+rVV10's orbitals, which they then hold still. Their energies and forces, of which VASP can warn, aren't used. HSE06's exact exchange is on VASP's coarser grid (PRECFOCK = Fast), which by an estimate puts about 1% of such cases off by 0.02 to 0.05 eV, or over 10% of a small value.", "search": "Paths were searched with the potential PET-MAD (PET-MAD-S 1.6, learned from r²SCAN without spin), with D3(BJ) added. From 16 choices of reacting atoms it relaxed 112 poses with the bonds half made, tried to climb from 22 of them to saddles, and drove the bonds from 10 other starts, and found 4 paths, repeats included. 4 of the lowest paths were then tried in DFT. The record gives one that runs downhill from the gas if there is one, and otherwise the lowest, preferring those without side reactions. Each saddle has a negative curvature in DFT, and was followed down on both sides. A lower path, or another reaction altogether, may exist. Any barrier between the gas and the path's start wasn't searched for in DFT. Beside those counts, a second search from 40 new starts, with another learned potential, offered DFT two further paths. The path that is given came from it. The lowest product was sought from poses of the whole gas, and then by 188 relaxations in another learned potential, with the fragments set down at random sites or as in like cases' products. DFT relaxed 3 of the forms that those searches gave. The times that are listed leave out those searches' runs on the potentials.", "zero_point_terms": "They are harmonic, from the vibrations of 9 atoms at and around the reacting bonds, with all the others held. DFT's are from central differences of 0.03 Å, which soften the turning of an X–H, so that a free H₂'s or HF's reads up to about 200i cm⁻¹. "}, "known_errors": ["This sort of step hasn't been checked against measurements. Where 17 saddles from the same search were set against experiments, mostly for small molecules on silicon and metals, r²SCAN+rVV10's energy from the gas was off by 0.38 eV on average (70% of their mean size), and too low in 16. These checks, and any counts of repeated searches, are from calculations in our DFT code, another code. The quickest 26 of 28 steps that were searched afresh in both codes had the same sort of outcome, though in one a search found only a part of the path. Their r²SCAN+rVV10 barriers and other energies differed by a mean 0.018 eV (under 2%), and by at most 0.05 eV but for two reaction energies (0.13 and 0.28 eV), whose searches probably found different products. The other 2 weren't compared.", "In a random 44 steps with a whole barrier, a harder search from another seed moved that by a mean 0.04 eV (3%), and lowered no highest saddle by over 0.05 eV, but in two it found only a barrier 0.3 or 0.5 eV (5 or 48%) higher. Of eight with a partial or stray path, it lowered one by 1.05 eV (75% of those barriers' mean). Of 11 with no barrier, it gave a saddle in one. ", "Energies are electronic ones, extrapolated to no smearing, with no zero-point, thermal or entropy terms and no spin–orbit coupling. They hold for this slab and coverage, and the slab's size wasn't varied for this case.", "The usual search tries only some starts, at nearby pairs of sites, so for a dissociation it can miss a much easier route, such as an attack from another side or by a farther atom."], "doubts": ["Some of these results are doubtful; see the notes after them."], "reacting_bonds": {"mechanism_searched": "One P–F bond parts. The halves were drawn towards open atoms of the surface, but are free to end anywhere, or to part further.", "site_and_mechanism": "with F drawn to Ga and P to O", "bonds_to_break": ["F122–P121"], "pairs_that_the_search_drew_together": ["Ga101–F122", "O110–P121"]}, "outcome": "One saddle was found on the path.", "values": [{"quantity": "barrier, for a later part of the step", "definition": "The energy of the saddle less that of the path's start.", "eV": {"r²SCAN+rVV10": 0.16, "HSE06-D3(BJ)": 0.17, "rev-vdW-DF2": 0.16, "RPBE": 0.16}, "agreement": "The slab's 3 methods with dispersion span 0.01 eV, or 6% of r²SCAN+rVV10's value.", "zero_point_term_to_add_eV": {"r²SCAN+rVV10": -0.01}}, {"quantity": "saddle's energy from the gas, for a later part of the step", "definition": "The energy of the saddle less that of the reactants apart. It's negative where the saddle lies below the gas's level.", "eV": {"r²SCAN+rVV10": -1.14, "HSE06-D3(BJ)": -0.99, "rev-vdW-DF2": -0.77, "RPBE": 0.06}, "agreement": "The slab's 3 methods with dispersion agree on the sign, and span 0.37 eV, or 32% of r²SCAN+rVV10's value. RPBE, without dispersion, has the opposite sign to r²SCAN+rVV10.", "zero_point_term_to_add_eV": {"r²SCAN+rVV10": 0.06}}, {"quantity": "reverse barrier, for a part of the step", "definition": "The energy of the saddle less that of the path's end.", "eV": {"r²SCAN+rVV10": 1.95, "HSE06-D3(BJ)": 2.01, "rev-vdW-DF2": 1.78, "RPBE": 2.03}, "agreement": "The slab's 3 methods with dispersion span 0.23 eV, or 12% of r²SCAN+rVV10's value.", "zero_point_term_to_add_eV": {"r²SCAN+rVV10": -0.02}}, {"quantity": "adsorption energy, as an adduct", "definition": "The energy of the path's start less that of the reactants apart. It's negative where the gas binds, and includes the adduct's new bond (O110–P121 at 1.81 Å). Only places near the reacting sites were searched.", "eV": {"r²SCAN+rVV10": -1.3, "HSE06-D3(BJ)": -1.16, "rev-vdW-DF2": -0.93, "RPBE": -0.1}, "agreement": "The slab's 3 methods with dispersion agree on the sign, and span 0.37 eV, or 28% of r²SCAN+rVV10's value. RPBE, without dispersion, has the same sign as r²SCAN+rVV10.", "zero_point_term_to_add_eV": {"r²SCAN+rVV10": 0.06}}, {"quantity": "adsorption energy with no adduct", "definition": "The energy of the adsorbed complex less that of the reactants apart. That is the lowest state found in which the gas has formed no such bond. This case's series take this value.", "eV": {"r²SCAN+rVV10": -0.89}}, {"quantity": "reaction energy", "definition": "The energy of the path's end less that of the reactants apart. It's negative where the step releases energy. The product is the minimum in which this path ends, and may not be the lowest.", "eV": {"r²SCAN+rVV10": -3.09, "HSE06-D3(BJ)": -3.0, "rev-vdW-DF2": -2.55, "RPBE": -1.96}, "agreement": "The slab's 3 methods with dispersion agree on the sign, and span 0.54 eV, or 17% of r²SCAN+rVV10's value. RPBE, without dispersion, has the same sign as r²SCAN+rVV10.", "zero_point_term_to_add_eV": {"r²SCAN+rVV10": 0.07}}], "notes": ["A separate search over sites and conformers found no product of this equation alone that lies more than 0.05 eV below this path's."], "states": {"about": "All of these are r²SCAN+rVV10's, unless a key names another method. An atom's number is its place in the cell, and a bonded neighbour is any atom within about 1.3 times the sum of the covalent radii, which at a saddle can be a mere contact. Energies count from the surface before the step, with any arriving gas far away. An imaginary wavenumber is from DFT's curvature along a direction that the optimiser's model gave, so its size is roughly a lower limit. A slab's gap and edges are those of the whole thin slab at its k-points, surface states and underside included, so they aren't the material's own. Where a molecule has no bound empty level, its LUMO is a state of its box. The dipole is the whole cell's, and is positive where its positive end is on top. Bader's charges are from VASP's smooth valence density, in basins that critic2 found, and in tests lay up to 0.23 e from those of our DFT code (about 6% of Si's, and 10% of H's). ", "in_order": [{"state": "the surface before the step", "is": "a minimum", "bonded_neighbours_Å": {"Ga101": "O110 1.73, O113 1.80, O99 1.84", "O110": "Ga101 1.73, Ga88 1.86"}, "bader_charges_e": {"Ga101": 1.8, "O110": -1.21}, "gap_eV": {"r²SCAN+rVV10": 1.87, "HSE06-D3(BJ)": 3.06}, "band_edges_from_the_vacuum_eV": {"r²SCAN+rVV10": {"highest_filled": -6.44, "lowest_empty": -4.57}, "HSE06-D3(BJ)": {"highest_filled": -7.21, "lowest_empty": -4.16}}, "dipole_e_Å": -0.03}, {"state": "the arriving gas", "is": "a molecule of PF₃", "lengths_Å": {"F122–P121": 1.57}, "bonded_neighbours_Å": {"P121": "F122 1.57, F123 1.57, F124 1.57", "F122": "P121 1.57"}, "bader_charges_e": {"P121": 2.4, "F122": -0.8}, "homo_lumo_gap_eV": {"r²SCAN+rVV10": 7.1, "HSE06-D3(BJ)": 8.04}}, {"state": "the adsorbed complex", "is": "a minimum off the path, the lowest that was found with the gas whole, which may lie at another site", "energy_eV": -0.89, "lengths_Å": {"F122–P121": 1.67, "F122–Ga101": 2.11, "F124–Ga104": 2.13}, "other_bonds_since_the_reactants": "Ga104–F124 and O111–P121 formed"}, {"state": "the path's start", "is": "a minimum", "energy_eV": -1.3, "lengths_Å": {"F122–P121": 1.67, "Ga101–F122": 2.11, "O110–P121": 1.81}, "bonded_neighbours_Å": {"Ga101": "O113 1.77, O99 1.81, O110 1.83, F122 2.11", "O110": "P121 1.81, Ga101 1.83, Ga88 1.99", "P121": "F124 1.55, F123 1.61, F122 1.67, O110 1.81, Ga104 2.43", "F122": "P121 1.67, Ga101 2.11"}, "bader_charges_e": {"Ga101": 1.89, "O110": -1.32, "P121": 2.52, "F122": -0.79, "sum over the atoms from the gas": 0.16}, "gap_eV": {"r²SCAN+rVV10": 1.92, "HSE06-D3(BJ)": 3.1}, "dipole_e_Å": -0.15, "other_bonds_since_the_reactants": "Ga104–P121 formed"}, {"state": "the saddle", "is": "a saddle", "energy_eV": -1.14, "lengths_Å": {"F122–P121": 1.89, "Ga101–F122": 1.9, "O110–P121": 1.68}, "bonded_neighbours_Å": {"Ga101": "O113 1.78, O99 1.81, O110 1.88, F122 1.90", "O110": "P121 1.68, Ga101 1.88, Ga88 2.18", "P121": "F124 1.57, F123 1.59, F122 1.89, O110 1.68, Ga104 2.42", "F122": "P121 1.89, Ga101 1.90"}, "bader_charges_e": {"Ga101": 1.92, "O110": -1.38, "P121": 2.49, "F122": -0.74, "sum over the atoms from the gas": 0.19}, "gap_eV": {"r²SCAN+rVV10": 1.9, "HSE06-D3(BJ)": 3.08}, "dipole_e_Å": -0.13, "other_bonds_since_the_reactants": "Ga104–P121 formed"}, {"state": "the path's end", "is": "a minimum", "energy_eV": -3.09, "lengths_Å": {"F122–P121": 3.95, "Ga101–F122": 1.87, "O110–P121": 1.53}, "bonded_neighbours_Å": {"Ga101": "O113 1.79, O99 1.83, O110 1.87, F122 1.87", "O110": "P121 1.53, Ga101 1.87", "P121": "O110 1.53, F123 1.55, F124 1.55, Ga104 2.41", "F122": "Ga101 1.87, Ga103 1.95"}, "bader_charges_e": {"Ga101": 1.97, "O110": -1.44, "P121": 2.5, "F122": -0.73, "sum over the atoms from the gas": 0.19}, "gap_eV": {"r²SCAN+rVV10": 1.87, "HSE06-D3(BJ)": 3.06}, "dipole_e_Å": 0.03, "other_bonds_since_the_reactants": "Ga103–F122 and Ga104–P121 formed, and Ga88–O110 parted"}]}, "structures": {"about": "Positions in Å of the reacting groups and the atoms that hold them, with the vacuum along +z. The minima and saddles are r²SCAN+rVV10's. The slab is periodic in its plane, so two bonded atoms may be printed a cell apart.", "the path's start": "Ga88 7.18 1.88 12.24; O99 4.27 0.06 12.25; Ga101 4.27 1.34 13.53; Ga103 1.43 -1.48 13.43; Ga104 7.24 -1.11 13.71; O110 6.02 1.75 13.86; O113 2.82 2.32 13.83; P121 6.50 0.64 15.22; F122 4.84 0.49 15.38; F123 6.64 -0.28 16.53; F124 6.88 1.90 16.04", "the saddle": "Ga88 7.21 1.88 12.24; O99 4.29 0.03 12.25; Ga101 4.21 1.21 13.62; Ga103 1.42 -1.49 13.42; Ga104 7.20 -1.15 13.76; O110 5.97 1.70 14.03; O113 2.81 2.31 13.79; P121 6.48 0.63 15.22; F122 4.62 0.26 15.22; F123 6.29 -0.07 16.64; F124 7.28 1.78 15.94", "the path's end": "Ga88 7.30 1.87 12.09; O99 4.33 0.04 12.35; Ga101 3.81 0.89 13.89; Ga103 1.54 -1.22 13.70; Ga104 7.24 -1.22 13.71; O110 5.34 1.12 14.95; O113 2.79 2.35 13.74; P121 6.47 0.23 15.47; F122 2.57 -0.08 14.91; F123 5.87 -0.63 16.61; F124 7.35 1.19 16.31"}, "notes_on_the_results": {"doubts": ["The path starts from an adduct, with O110–P121 formed already. No saddle was located for that, and any adsorption energy may be an adduct's."]}, "run_times": ["search for the step's paths with the learned potential PET-MAD and D3(BJ) (124 atoms): 3,196 s on 16 vCPUs (Intel Xeon).", "starts for a second search with the learned potential PET-MAD and D3(BJ) (124 atoms): 414 s on 8 vCPUs (AMD EPYC).", "searches for saddles and their ends with a learned potential, and not DFT (124 atoms): 200 s on one shared H100.", "single points on a second search's paths with the learned potential PET-MAD and D3(BJ) (124 atoms): 162 s on 4 vCPUs (AMD EPYC).", "r²SCAN+rVV10 relaxation in VASP, with the learned potential PET-MAD choosing the steps, 7 runs (120 to 124 atoms): 719 to 1,854 s each on 32 vCPUs (AMD EPYC).", "r²SCAN+rVV10 single point in VASP, after a rough start in RPBE, 10 runs (120 to 124 atoms): 481 to 723 s each on 32 vCPUs (AMD EPYC, Intel Xeon).", "r²SCAN+rVV10 relaxation of a molecule in VASP, with the learned potential PET-MAD choosing the steps (4 atoms): 199 s on 8 vCPUs (Intel Xeon).", "r²SCAN+rVV10 single point of a molecule in VASP, after a rough start in RPBE (4 atoms): 167 s on 8 vCPUs (AMD EPYC).", "r²SCAN+rVV10 search for saddles and their ends in VASP, with the learned potential PET-MAD choosing the steps (124 atoms): 15,416 s on 32 vCPUs (Intel Xeon).", "rev-vdW-DF2 single point of a molecule in VASP, after a rough start in RPBE (4 atoms): 34 s on 8 vCPUs (AMD EPYC).", "RPBE single point of a molecule in VASP, after a rough start in RPBE (4 atoms): 20 s on 8 vCPUs (AMD EPYC).", "HSE06-D3(BJ) single point of a molecule in VASP, after a rough start in RPBE (4 atoms): 28 s on 8 vCPUs (AMD EPYC).", "rev-vdW-DF2 single point in VASP, after a rough start in RPBE, 4 runs (120 to 124 atoms): 485 to 780 s each on 16 vCPUs (AMD EPYC, Intel Xeon).", "RPBE single point in VASP, after a rough start in RPBE, 4 runs (120 to 124 atoms): 390 to 537 s each on 16 vCPUs (AMD EPYC, Intel Xeon).", "HSE06-D3(BJ) single point in VASP, after a rough start in RPBE, 4 runs (120 to 124 atoms): 1,329 to 1,633 s each on 32 vCPUs (AMD EPYC, Intel Xeon).", "r²SCAN+rVV10 force constants by finite differences in VASP, 4 runs (120 to 124 atoms): 6,605 to 18,716 s each on 32 vCPUs (AMD EPYC, Intel Xeon).", "r²SCAN+rVV10 force constants by finite differences in VASP (4 atoms): 601 s on 8 vCPUs (AMD EPYC)."]}